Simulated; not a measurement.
{"material": "amorphous SiO₂/largely crystalline HfO₂ with an oxide layer of 75% Yb and 25% Ta", "family": "dipole layers between amorphous silica and largely crystalline hafnia", "design": {"dopant": "Yb", "codopant": "Ta", "share": 25}, "added_cations_1e14_per_cm2": {"Ta": 1.81, "Yb": 5.44}, "method": "Learned potentials made this structure. NEP89 quenched the two films, and PET-MAD relaxed them, and then, with every mass set to 25 u, melted the middle of the stack at 5000 K, held it at 3200 K for 4.5 ps, cooled it to 1400 K in 9 ps and then to 100 K, and relaxed it. r²SCAN in VASP at 420 eV (PAW, Γ point, dipole correction) then relaxed it for up to 12 steps, towards 0.12 eV/Å. Atoms tagged 0 stayed where the potentials put them, and those tagged 2 moved as one body. A threshold shift is the vacuum step of a blank, which is the same stack with a layer of HfO₂, less this stack's. The learned potential is poor for open 4f shells, so it melted Lu in place of Yb, and only the DFT relaxation tells the two apart. There Yb is trivalent, with its 4f electrons held in the core, so their levels are left out of the gap. Our DFT code has no PAW file of Eu, Gd or Yb with 4f in the core, so VASP calculated these cells. The undoped ones are our DFT code's.", "check_against_measurements": "This method missed its check: for six elements, differences between mean shifts were 0.32 V off, where 0.25 was allowed and predicting no change gives 0.44. That supports a large change's direction, and not its size. The other quantities are unchecked. No measured shift was compared for Yb.", "limits": "There is no silicon channel, gate metal or fixed charge, and the layer was put at the interface by hand. The potentials have no explicit long-range electrostatics. PET-MAD's energies favour large dipoles more than r²SCAN's do, so it probably exaggerates differences between layers. The slab's free faces can set its gap. The melt's height is fixed by an assumed volume for each oxide, which the added thickness mostly repeats.", "note": "This is one small glass. Its step scatters from glass to glass by 0.6 to 1.2 V, depending on the layer, so only the mean of many is a prediction. A state's shares are of its weight inside VASP's PAW spheres, and another division would give other shares.", "zero_of_the_shifts": "The blank only adds HfO₂ to HfO₂, which should shift nothing, yet its vacuum step lies 0.26 ± 0.05 V from that of the stack with no layer, for an unknown cause. So the zero of these shifts is unsure by about that much, and those from the blank were mostly more negative than the measured ones.", "threshold_shift_of_all_cells_V": {"mean": 0.003, "standard_error": 0.075, "cells": 128, "mean_from_the_stack_with_no_layer": 0.268}, "r2SCAN": {"vacuum_step_hafnia_less_silica_eV": -0.166, "slab_gap_eV": 2.849, "highest_filled_state_shares": {"O": 0.93, "Si": 0.0, "Hf": 0.06, "Yb": 0.01, "Ta": 0.0}, "lowest_empty_state_shares": {"O": 0.53, "Si": 0.46, "Hf": 0.0, "Yb": 0.01, "Ta": 0.0}, "threshold_shift_V": -1.354, "largest_force_left_eV_per_angstrom": 0.224, "dopants": {"Ta": {"effective_coordination_number": 5.07, "oxygen_bond_angstrom": 1.95, "share_of_its_oxygens_on_Si": 0.36, "share_of_its_oxygens_on_Hf": 0.55}, "Yb": {"effective_coordination_number": 5.51, "oxygen_bond_angstrom": 2.218, "share_of_its_oxygens_on_Si": 0.52, "share_of_its_oxygens_on_Hf": 0.52}}, "Si_O_Si_bridges": 40, "oxygens_on_one_Si": 15, "O_O_bonds": 0}, "structure_from_the_learned_potentials": {"cell_angstrom": [10.5, 10.5, 29.0], "elements": "O Si O Si O O O Si O O Si Si O O Si Si O Si O Si O O O O O O Si O O Si Si O Si O O O O O O O O O Si O Si Si Si Si O O O O O O O O Si Si O O O O Si Si O O Si O O O O Si O O Hf O Hf O O O O O O O Hf Hf O Hf O O O O O O O O O O O Hf O Hf O O O Hf Hf O Hf O Hf O O O O Hf O O O O O Hf Hf Hf O Hf O Hf O O O O O Hf Hf O Hf Hf Hf O Hf O Hf O Yb O O O Yb O O O Ta O O O Yb O O Ta O O Yb O Yb Yb", "tags": "1001101011100111000101100011100111001000000110010111100010001011001111101211211111111112221221112222222121112221222121212221111122212112222111221111111111111111111111", "positions_angstrom": [[1.113, 0.259, 12.999], [8.084, 5.656, 6.459], [2.458, 1.23, 7.655], [1.274, 1.227, 11.738], [5.878, 8.132, 10.329], [4.621, 7.228, 5.364], [2.368, 3.088, 9.684], [8.967, 0.831, 7.043], [5.959, 6.091, 12.031], [7.345, 10.258, 10.4], [2.789, 3.472, 11.182], [7.81, 8.662, 6.66], [7.625, 8.585, 8.293], [9.649, 4.403, 10.048], [5.031, 6.986, 11.117], [6.596, 9.215, 9.421], [8.011, 5.58, 8.087], [2.859, 3.557, 5.626], [8.404, 7.239, 6.132], [10.37, 3.827, 11.401], [5.014, 1.647, 7.101], [8.351, 8.759, 12.391], [2.431, 7.318, 17.863], [6.356, 9.006, 6.028], [0.539, 3.223, 7.823], [4.599, 8.04, 7.827], [5.694, 2.802, 11.11], [8.505, 6.697, 10.63], [7.014, 3.579, 11.531], [5.016, 5.669, 5.778], [3.93, 6.607, 8.253], [8.564, 0.78, 12.62], [1.1, 7.457, 8.731], [4.13, 6.353, 9.835], [9.648, 1.973, 6.094], [4.716, 5.544, 7.356], [1.49, 0.518, 10.267], [10.43, 6.488, 8.811], [6.643, 5.344, 5.694], [5.637, 10.237, 8.617], [2.336, 6.854, 8.011], [2.965, 3.714, 7.237], [6.07, 1.26, 8.248], [9.692, 4.322, 12.747], [8.48, 10.167, 11.527], [10.417, 3.417, 6.304], [4.815, 8.59, 6.298], [9.482, 1.783, 16.391], [9.85, 0.458, 8.337], [9.815, 9.816, 10.678], [6.817, 7.904, 18.093], [4.339, 3.843, 11.172], [0.237, 7.291, 11.907], [3.967, 4.629, 5.031], [7.546, 1.38, 7.601], [0.984, 8.976, 8.903], [9.135, 7.346, 12.062], [3.644, 0.997, 6.513], [3.87, 9.921, 6.083], [9.304, 4.615, 6.074], [2.794, 8.963, 14.191], [1.226, 3.705, 5.322], [9.022, 5.76, 9.41], [3.68, 7.671, 13.676], [8.76, 9.914, 6.255], [3.258, 1.998, 5.266], [0.25, 10.318, 9.508], [5.295, 1.734, 12.268], [5.828, 2.2, 9.566], [2.553, 2.158, 12.103], [8.284, 0.705, 16.507], [2.073, 2.758, 8.189], [1.942, 9.991, 16.635], [3.141, 9.084, 22.147], [6.562, 1.804, 19.507], [7.26, 5.196, 18.528], [1.388, 7.97, 22.433], [1.246, 7.794, 20.193], [10.08, 4.043, 19.317], [10.192, 6.328, 17.993], [5.152, 7.564, 14.399], [10.427, 1.994, 17.698], [4.358, 5.306, 19.298], [7.67, 8.667, 15.845], [2.698, 0.743, 19.999], [3.178, 6.878, 19.756], [4.769, 8.768, 16.667], [10.139, 0.057, 23.536], [8.388, 4.155, 23.962], [4.886, 4.154, 23.969], [1.828, 5.262, 19.941], [8.39, 1.349, 23.911], [1.391, 9.409, 23.96], [4.941, 7.7, 20.33], [5.156, 5.806, 16.563], [3.28, 1.704, 18.388], [10.138, 9.085, 22.146], [8.387, 9.407, 23.962], [4.888, 6.597, 23.912], [3.14, 5.304, 23.538], [10.136, 1.307, 21.951], [3.141, 0.054, 23.538], [1.386, 6.598, 23.905], [8.414, 0.514, 19.258], [1.384, 1.35, 23.908], [10.001, 1.906, 19.703], [10.309, 5.94, 19.914], [5.92, 0.185, 18.336], [6.639, 0.055, 23.538], [3.141, 3.835, 22.147], [8.387, 2.719, 22.436], [6.512, 0.344, 14.539], [6.635, 3.836, 22.148], [3.14, 1.308, 21.956], [4.889, 9.406, 23.965], [6.84, 4.357, 16.736], [6.633, 6.558, 21.956], [3.164, 9.608, 18.972], [6.636, 9.086, 22.146], [1.561, 2.523, 20.289], [10.138, 6.557, 21.952], [8.387, 7.97, 22.436], [6.637, 5.304, 23.54], [7.822, 9.723, 17.853], [8.238, 2.683, 20.368], [1.161, 8.954, 18.401], [6.325, 3.599, 14.738], [5.417, 1.808, 14.252], [1.391, 4.156, 23.962], [3.14, 6.558, 21.954], [4.892, 1.348, 23.914], [4.764, 2.526, 20.301], [8.39, 6.596, 23.906], [3.107, 3.758, 19.244], [6.688, 6.644, 19.679], [10.14, 3.833, 22.146], [4.888, 7.968, 22.437], [1.39, 2.719, 22.434], [10.14, 5.304, 23.535], [0.558, 5.745, 15.582], [4.093, 0.094, 17.229], [0.833, 0.119, 19.599], [4.888, 2.718, 22.438], [6.637, 1.31, 21.954], [0.667, 5.856, 13.43], [10.385, 1.042, 15.22], [6.35, 2.794, 17.853], [2.787, 6.377, 14.148], [2.903, 5.955, 16.332], [3.881, 7.702, 12.062], [9.768, 8.943, 17.671], [0.048, 2.235, 11.337], [1.306, 10.032, 14.803], [1.498, 4.465, 11.62], [2.348, 4.213, 17.418], [8.495, 7.232, 20.28], [9.434, 7.224, 16.15], [10.464, 8.8, 14.837], [7.613, 6.084, 15.86], [6.048, 7.513, 16.107], [8.905, 3.325, 16.202], [4.029, 1.171, 15.556], [7.335, 4.88, 13.109], [8.847, 6.542, 13.448], [0.154, 4.301, 17.257], [8.446, 10.225, 14.449]]}, "structure_after_r2SCAN": {"cell_angstrom": [10.5, 10.5, 29.0], "elements": "O Si O Si O O O Si O O Si Si O O Si Si O Si O Si O O O O O O Si O O Si Si O Si O O O O O O O O O Si O Si Si Si Si O O O O O O O O Si Si O O O O Si Si O O Si O O O O Si O O Hf O Hf O O O O O O O Hf Hf O Hf O O O O O O O O O O O Hf O Hf O O O Hf Hf O Hf O Hf O O O O Hf O O O O O Hf Hf Hf O Hf O Hf O O O O O Hf Hf O Hf Hf Hf O Hf O Hf O Yb O O O Yb O O O Ta O O O Yb O O Ta O O Yb O Yb Yb", "tags": "1001101011100111000101100011100111001000000110010111100010001011001111101211211111111112221221112222222121112221222121212221111122212112222111221111111111111111111111", "positions_angstrom": [[1.025, 0.193, 12.866], [8.084, 5.656, 6.459], [2.458, 1.23, 7.655], [1.229, 1.225, 11.686], [5.864, 8.134, 10.323], [4.621, 7.228, 5.364], [2.373, 3.073, 9.68], [8.967, 0.831, 7.043], [5.953, 6.069, 11.995], [7.365, 10.288, 10.318], [2.736, 3.482, 11.185], [7.81, 8.662, 6.66], [7.625, 8.585, 8.293], [9.598, 4.369, 9.985], [5.021, 6.955, 11.078], [6.585, 9.208, 9.413], [8.011, 5.58, 8.087], [2.859, 3.557, 5.626], [8.404, 7.239, 6.132], [10.284, 3.787, 11.342], [5.014, 1.647, 7.101], [8.266, 8.747, 12.261], [2.032, 7.104, 17.601], [6.356, 9.006, 6.028], [0.539, 3.223, 7.823], [4.599, 8.04, 7.827], [5.619, 2.759, 11.077], [8.423, 6.669, 10.574], [6.92, 3.51, 11.583], [5.016, 5.669, 5.778], [3.93, 6.607, 8.253], [8.477, 0.763, 12.588], [1.103, 7.456, 8.748], [4.17, 6.288, 9.799], [9.648, 1.973, 6.094], [4.716, 5.544, 7.356], [1.512, 0.556, 10.209], [10.43, 6.488, 8.811], [6.643, 5.344, 5.694], [5.637, 10.237, 8.617], [2.336, 6.854, 8.011], [2.965, 3.714, 7.237], [6.07, 1.26, 8.248], [9.606, 4.298, 12.679], [8.47, 10.191, 11.462], [10.417, 3.417, 6.304], [4.815, 8.59, 6.298], [9.18, 1.586, 16.149], [9.85, 0.458, 8.337], [9.839, 9.858, 10.676], [6.458, 7.721, 17.846], [4.286, 3.84, 11.197], [0.149, 7.284, 11.761], [3.967, 4.629, 5.031], [7.546, 1.38, 7.601], [0.984, 8.976, 8.903], [9.052, 7.336, 11.974], [3.644, 0.997, 6.513], [3.87, 9.921, 6.083], [9.304, 4.615, 6.074], [2.536, 8.775, 14.01], [1.226, 3.705, 5.322], [9.015, 5.755, 9.385], [3.505, 7.558, 13.507], [8.76, 9.914, 6.255], [3.258, 1.998, 5.266], [0.269, 10.326, 9.49], [5.135, 1.588, 12.08], [5.806, 2.244, 9.515], [2.454, 2.193, 12.137], [7.994, 0.497, 16.296], [2.073, 2.758, 8.189], [1.627, 9.79, 16.455], [2.714, 8.848, 21.821], [6.176, 1.559, 19.236], [6.846, 5.018, 18.262], [0.961, 7.734, 22.106], [0.832, 7.561, 19.899], [9.664, 3.828, 19.022], [9.742, 6.081, 17.685], [4.985, 7.489, 14.181], [10.103, 1.807, 17.46], [3.915, 5.075, 18.941], [7.368, 8.44, 15.622], [2.313, 0.528, 19.691], [2.752, 6.624, 19.469], [4.372, 8.494, 16.446], [9.712, -0.179, 23.209], [7.961, 3.918, 23.635], [4.46, 3.918, 23.643], [1.4, 5.028, 19.602], [7.963, 1.112, 23.584], [0.964, 9.172, 23.633], [4.518, 7.451, 20.022], [4.852, 5.583, 16.288], [2.908, 1.471, 18.083], [9.711, 8.848, 21.82], [7.96, 9.17, 23.635], [4.461, 6.361, 23.586], [2.713, 5.068, 23.211], [9.709, 1.071, 21.624], [2.714, -0.183, 23.212], [0.958, 6.362, 23.578], [8.061, 0.291, 19.006], [0.958, 1.114, 23.582], [9.613, 1.708, 19.428], [9.886, 5.715, 19.598], [5.582, -0.036, 18.039], [6.212, -0.181, 23.211], [2.714, 3.598, 21.82], [7.96, 2.483, 22.109], [6.234, 0.146, 14.307], [6.208, 3.599, 21.822], [2.713, 1.071, 21.629], [4.462, 9.169, 23.638], [6.491, 4.134, 16.492], [6.206, 6.322, 21.629], [2.805, 9.384, 18.735], [6.209, 8.85, 21.819], [1.159, 2.302, 19.983], [9.711, 6.32, 21.625], [7.96, 7.734, 22.109], [6.21, 5.067, 23.213], [7.518, 9.508, 17.618], [7.826, 2.462, 20.062], [0.788, 8.753, 18.152], [5.989, 3.374, 14.572], [5.12, 1.596, 14.062], [0.964, 3.92, 23.635], [2.713, 6.321, 21.628], [4.465, 1.112, 23.588], [4.356, 2.293, 19.99], [7.963, 6.359, 23.579], [2.699, 3.514, 18.941], [6.278, 6.444, 19.417], [9.713, 3.596, 21.82], [4.462, 7.731, 22.11], [0.963, 2.482, 22.108], [9.712, 5.068, 23.208], [0.377, 5.594, 15.383], [3.753, -0.156, 16.989], [0.453, -0.097, 19.298], [4.461, 2.481, 22.112], [6.21, 1.073, 21.628], [0.584, 5.838, 13.28], [10.122, 0.844, 15.02], [6.036, 2.573, 17.594], [2.678, 6.207, 13.951], [2.595, 5.753, 16.132], [3.766, 7.624, 11.909], [9.427, 8.714, 17.395], [-0.012, 2.204, 11.259], [1.06, 9.876, 14.627], [1.408, 4.458, 11.55], [1.999, 3.966, 17.113], [8.077, 7.045, 19.982], [9.13, 7.017, 15.818], [10.215, 8.627, 14.605], [7.314, 5.803, 15.503], [5.742, 7.304, 15.928], [8.6, 3.12, 15.925], [3.696, 0.895, 15.296], [7.251, 4.832, 13.136], [8.788, 6.546, 13.377], [-0.172, 4.106, 16.979], [8.164, 10.048, 14.29]]}, "run_times": ["melt and quench of 2 cells with the learned potential PET-MAD, 64 runs (166 atoms): 2,061 to 5,567 s each on 4 vCPUs (AMD EPYC, Intel Xeon).", "r²SCAN relaxation in VASP, 128 runs (166 atoms): 935 to 7,889 s each on 16 vCPUs (AMD EPYC, Intel Xeon).", "HSE06 single point in VASP, 4 runs (166 atoms): 1,552 to 1,945 s each on 16 vCPUs (AMD EPYC)."]}